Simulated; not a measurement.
{"formula": "Ca2GeO4", "space_group": "Fddd", "property": "lattice thermal conductivity", "of": {"temperature_K": 300}, "method": {"name": "the phonons' Boltzmann equation with three-phonon, four-phonon and isotope scattering, and wave-like tunnelling between branches, on forces from r²SCAN", "program": "The DFT code, phono3py 4.13 and FourPhonon 1.3, with our own scripts for the force constants", "known_error": "In our test of r²SCAN near 300 K on 44 crystals that are bonded in three dimensions, it lay typically 13% above single crystals' measured values and 50% above polycrystals', and one in ten was off by a factor of 2."}, "notes": ["The crystal is taken as perfectly ordered, and any mixing of its elements on one kind of site, as in a solid solution, would usually lower the conductivity, and greatly if their masses differ widely.", "The conductivity is a mean over directions, for the perfect lattice as it is at 0 K, whether or not that survives to this temperature.", "The force constants were fitted to the forces in 100 randomly displaced supercells, with Born charges found by perturbation theory with r²SCAN.", "The strongest bonds set the cubic forces' share, which says little of a loosely held atom.", "The carriers' medians are weighted by the heat that each mode carries, and that of the free path needn't be the product of the other two. These medians follow whichever modes still carry the heat, so more scattering can raise them.", "Branches are counted from the lowest at each wavevector.", "The phonons' mesh has 700 wavevectors, and a listed mode's share of the heat is that of all its equivalent wavevectors together. The modes nearest Γ also stand for the longer waves that the mesh misses, so their shares, and those of the lowest frequencies, depend on the mesh.", "Tunnelling between branches is in the conductivity, and is left out of the shares of the heat and of the medians.", "Wavevectors q are in the reciprocal axes of the conventional cell.", "The remaining notes are on the crystal's structure and ground state.", "The gap in r²SCAN is typically 20 to 30% too narrow, by our tests."], "values": {"conductivity_W_per_m_K": 7.2, "conductivity_by_axis_W_per_m_K": {"a": 6.0, "b": 7.6, "c": 8.0}, "isotopically_pure_conductivity_W_per_m_K": 7.3, "conductivity_in_100_nm_grains_W_per_m_K": 5.0, "conductivity_by_axis_within_one_100_nm_grain_W_per_m_K": {"a": 4.5, "b": 5.2, "c": 5.3}, "frequency_below_which_heat_is_carried_in_100_nm_grains_cm-1": {"50%": 92, "90%": 234}, "percent_of_heat_by_the_lowest_three_branches_in_100_nm_grains": 64, "lattice_thermal_diffusivity_mm2_per_s": 3.1, "isochoric_heat_capacity_MJ_per_m3_K": 2.3, "heat_carriers": {"median_free_path_nm": 32, "median_speed_km_per_s": 3.3, "median_lifetime_ps": 8.6, "percent_of_heat_capacity_that_carries_half_the_heat": 1.1}, "frequency_below_which_heat_is_carried_cm-1": {"50%": 74, "90%": 195}, "percent_of_heat_by_frequency_cm-1": {"0 to 50": 32, "50 to 100": 38, "100 to 150": 16, "150 to 200": 6, "200 to 250": 3, "250 to 300": 2, "over 300": 3}, "percent_of_heat_by_branch": {"1": 24, "2": 30, "3": 21, "4": 4, "5": 3, "6": 2, "7 to 42": 16}, "modes_that_carry_the_most_heat": [{"branch": 3, "at": "q = (0, 0, 1/5)", "equivalent_wavevectors": 2, "frequency_cm-1": 42, "speed_km_per_s": 7.7, "lifetime_ps": 41, "percent_of_heat": 3.1}, {"branch": 2, "at": "q = (0, 1/5, 1/5)", "equivalent_wavevectors": 4, "frequency_cm-1": 38, "speed_km_per_s": 4.5, "lifetime_ps": 49, "percent_of_heat": 2.8}, {"branch": 3, "at": "q = (0, 1/5, 0)", "equivalent_wavevectors": 2, "frequency_cm-1": 45, "speed_km_per_s": 6.6, "lifetime_ps": 37, "percent_of_heat": 2.7}, {"branch": 2, "at": "q = (0, 0, 1/5)", "equivalent_wavevectors": 2, "frequency_cm-1": 20, "speed_km_per_s": 3.5, "lifetime_ps": 160, "percent_of_heat": 2.5}, {"branch": 2, "at": "q = (1/7, 1/5, 1/5)", "equivalent_wavevectors": 8, "frequency_cm-1": 45, "speed_km_per_s": 3.9, "lifetime_ps": 27, "percent_of_heat": 2.1}, {"branch": 3, "at": "q = (0, 1/5, 1/5)", "equivalent_wavevectors": 4, "frequency_cm-1": 52, "speed_km_per_s": 6.0, "lifetime_ps": 21, "percent_of_heat": 2.1}, {"branch": 2, "at": "q = (1/7, 0, 0)", "equivalent_wavevectors": 2, "frequency_cm-1": 26, "speed_km_per_s": 3.3, "lifetime_ps": 73, "percent_of_heat": 1.6}, {"branch": 3, "at": "q = (1/7, 1/5, 1/5)", "equivalent_wavevectors": 8, "frequency_cm-1": 71, "speed_km_per_s": 5.8, "lifetime_ps": 7.8, "percent_of_heat": 1.4}], "heat_capacity_weighted_anharmonic_linewidth_percent_of_frequency": 2.1, "cubic_forces_at_classical_thermal_displacements_percent_of_harmonic": 16, "four_phonon_percent_of_heat_carrying_phonons_scattering": 5, "tunnelling_percent_of_conductivity": 7}, "measured": ["Measured on Ca2GeO4 (cunyite, Pnma): thermal conductivity 0.03 W/(cm K) (298 K, Cr4+-doped laser crystal)."], "structure": {"origin_choice": 2, "cell": {"a": 6.308, "b": 10.105, "c": 12.242}, "sites": [["Ca", "16f", 0.125, 0.4371, 0.125], ["Ge", "8a", 0.125, 0.125, 0.125], ["O", "32h", 0.0371, 0.2629, 0.447]], "relaxed_in": "r²SCAN", "starting_structure": "a calculated one from the Alexandria database"}, "ground_state": {"method": "r²SCAN", "program": "dft", "energy_above_hull_meV_per_atom": 26, "magnetic_order": "none"}, "notes_on_the_results": {"notes": ["The conductivity would be 5% higher without four-phonon scattering, and 1% higher in the relaxation-time approximation.", "Our own correction for the longest sound waves, which phono3py's mesh samples poorly, gives 11% of the conductivity.", "The grains' walls are taken to scatter every phonon. The conductivity in grains includes 0.53 W/(m K) of tunnelling, which was calculated again with the walls' scattering added to the modes' widths. The values by axis within one grain include tunnelling.", "Tunnelling isn't calculated again for the mean values without four-phonon scattering and with one isotope of each element, but is held at 0.52 W/(m K).", "By the fitted force constants, the lowest optical mode at Γ is 99 cm⁻¹, moving the atoms mostly along b, with 40% of its kinetic energy on Ge, 38% on Ca and 21% on O; and the lowest mode of the waves that double the cell, at the zone-boundary point q = (0, 0, 1), is 60 cm⁻¹, moving the atoms mostly along b, with 37% of its kinetic energy on Ca, 35% on Ge and 28% on O. A mode can be low because its atoms are heavy, so these shares needn't show which atom is held most loosely.", "A separate calculation of its harmonic spectrum, by frozen waves, found no imaginary mode at its own wavevectors.", "The remaining notes are on the crystal's structure and ground state.", "The crystal lies 26 meV per atom above another structure of this formula, a measured one (COD 2104154) in space group Pnma."]}, "run_times": {"this_property": ["Drawing of randomly displaced supercells: 2 s on 4 vCPUs (AMD EPYC).", "r²SCAN single point, 72 runs: from 6 s (70 atoms, 4 k-points) to 19 s (70 atoms, 9 k-points) on 16 vCPUs (AMD EPYC), summing to 13 min.", "r²SCAN single point, 32 runs: from 14 s (42 atoms, 4 k-points) to 25 s (42 atoms, 2×2×2 k-mesh) on 4 vCPUs (AMD EPYC), summing to 10 min.", "r²SCAN DFPT permittivity and Born charges with their ground state (14 atoms, 48 k-points, further k-points of its own for the field's response): 13 s on 16 vCPUs (AMD EPYC).", "phono3py and FourPhonon, phonon Boltzmann transport with three-phonon scattering and randomly sampled four-phonon processes, after a fit of force constants to given forces (14 atoms, 700 three-phonon q-points): 9.7 min on 16 vCPUs (AMD EPYC).", "Together these used 6.7 vCPU-hours."]}}